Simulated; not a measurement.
{"material": "amorphous Ge₃₉Si₂₄Te₃₇", "family": "selector and phase-change alloys", "design": {"base": "Te", "second": "Si", "second_percent": 24, "third": "Ge", "third_percent": 39, "fourth": null, "fourth_percent": 0}, "nominal_atomic_percent": {"Ge": 39.0, "Si": 24.0, "Te": 37.0}, "method": "One cell of this glass, which learned potentials quenched from the melt and DFT then relaxed. One cell's values scatter about the glass's. The melts were cooled under a load, which was chosen to bring six trial glasses near their measured densities. So fast a quench leaves more disorder than a real glass has, and the composition may really crystallise or unmix. VASP then calculated the cells in r²SCAN+rVV10 at one k-point, without spin. A cell counts as relaxed if no force is over 0.15 eV/Å. A learned potential proposes how the ions follow a strain or a field, and directions in which it slides are pinned. That can leave one cell's modulus a fifth too high. The moduli are Voigt's averages, an upper bound. Neighbours are counted within 0.4 Å of the sum of their covalent radii but not across four-membered rings, and their means are over the atoms. The mean bond length averages each kind of bond's median. The formation energy is from the elements' crystals and molecules, whose runs had their own cutoff and k-meshes, with no correction. The electrons' responses are plain r²SCAN's. The spectrum is of independent electrons on a finer mesh, with the empty bands raised by HSE06's shift. Tauc's line is fitted where α is 100,000 to 400,000 per cm. The index is at 1550 nm, from that spectrum alone. The index leaves out the defects' absorption, below the Tauc gap or under 0.25 eV in r²SCAN. A nearly gapless cell's index can be a fifth from the others'.", "check_against_measurements": {"summary": "Against measurements on chalcogenide films and glasses, this method's mean error, and its root-mean-square error in a change, were: density 3% low and 4% (32 cases, and 1 with no value); Young's modulus 14% low and 20% (32 cases); index 7% high and 11% (18 cases); dielectric constant κ 4% high and 24% (8 cases, and 2 with no value); Tauc gap 22% low and 29% (27 cases). Over amorphous materials of all sorts, they were 1% high and 2% for 50 bond lengths, and 1% high and 13% for 53 coordination numbers. Between like materials the Tauc gap did no better than predicting no change. There were too few cases to judge dielectric constant κ. No formation energy or thermal conductivity was compared.", "properties": {"density": {"bar": "met", "least_change_taken_as_resolved": "10%"}, "Young's modulus": {"bar": "missed, with an error in a change of 20%, against a bar of 13% and 44% for predicting no change", "least_change_taken_as_resolved": "22%"}, "refractive index": {"bar": "missed, with an error in a change of 11%, against a bar of 3.5% and 22% for predicting no change", "least_change_taken_as_resolved": "13%"}, "mean bond length": {"bar": "missed, with an error in a change of 2.7% among films, against a bar of 2% and 22% for predicting no change", "least_change_taken_as_resolved": "4%"}, "mean coordination number": {"bar": "missed, with an error in a change of 13% (15% among films), against a bar of 10% and 69% for predicting no change", "least_change_taken_as_resolved": "17%"}}, "failed": {"Tauc gap, between like materials": "an error in a change of 29%, against a bar of 9% and 24% for predicting no change"}}, "atoms_in_the_cell": {"Ge": 39, "Si": 24, "Te": 37}, "density_g_per_cm3": 4.931, "youngs_modulus_gpa": 44.731, "mean_coordination": 3.24, "mean_bond_length_angstrom": 2.553, "formation_energy_ev_per_atom": 0.108, "bulk_modulus_gpa": 31.941, "shear_modulus_gpa": 17.658, "failures": [], "structure_from_the_learned_potential": {"cubic_cell_side_angstrom": 14.117, "positions_angstrom": {"Ge": [[13.864, 10.831, 3.94], [8.774, 7.089, 12.029], [8.836, 4.485, 1.637], [13.323, 5.474, 4.056], [10.047, 3.563, 6.314], [1.346, 6.692, 8.35], [0.698, 7.462, 13.104], [14.103, 7.342, 10.457], [2.445, 7.989, 4.832], [11.92, 13.454, 1.654], [3.116, 0.836, 13.745], [4.818, 6.876, 12.244], [0.54, 13.985, 5.255], [2.459, 10.616, 7.925], [12.005, 7.512, 2.607], [0.119, 2.451, 0.3], [7.021, 4.115, 8.564], [6.135, 12.424, 8.441], [4.32, 4.884, 10.674], [5.551, 0.555, 0.098], [1.649, 13.224, 0.612], [2.535, 3.16, 0.291], [3.435, 11.461, 5.868], [0.702, 12.147, 8.743], [11.093, 12.749, 13.4], [9.401, 10.908, 13.003], [10.246, 10.545, 4.07], [10.84, 3.241, 1.056], [0.67, 12.684, 11.178], [4.946, 13.979, 2.518], [12.577, 13.761, 11.571], [7.378, 10.418, 0.49], [13.048, 4.173, 1.626], [0.428, 2.544, 10.737], [1.778, 11.371, 13.065], [7.849, 5.701, 13.856], [4.444, 9.544, 4.695], [11.337, 13.012, 7.462], [1.219, 8.663, 6.869]], "Si": [[13.861, 9.177, 2.24], [9.776, 5.667, 10.34], [3.005, 12.513, 2.441], [13.358, 9.805, 6.058], [1.902, 8.436, 2.518], [11.365, 1.872, 4.822], [13.365, 3.048, 4.488], [7.498, 13.364, 11.524], [7.171, 4.221, 4.478], [14.053, 0.468, 1.617], [12.84, 11.204, 7.839], [9.41, 3.51, 11.179], [11.846, 0.454, 9.321], [1.723, 12.12, 4.355], [13.708, 3.434, 6.808], [12.989, 1.857, 12.442], [12.242, 13.857, 5.403], [10.768, 2.543, 12.836], [8.128, 11.351, 4.731], [13.642, 1.857, 8.577], [11.945, 12.219, 3.737], [1.569, 4.625, 7.065], [5.138, 5.112, 7.378], [0.752, 1.508, 3.569]], "Te": [[6.82, 2.958, 2.34], [7.427, 12.422, 2.513], [6.954, 9.174, 5.292], [2.371, 0.696, 11.108], [1.494, 0.416, 7.649], [5.819, 12.206, 13.069], [12.121, 6.19, 0.227], [9.117, 0.482, 13.282], [3.931, 10.074, 2.043], [1.672, 4.766, 11.499], [8.938, 11.645, 10.465], [3.553, 3.156, 7.526], [12.376, 5.593, 6.741], [10.02, 9.303, 1.849], [7.167, 3.589, 12.387], [12.281, 5.337, 10.445], [5.033, 13.444, 6.147], [10.693, 8.689, 12.559], [1.928, 5.347, 4.619], [11.092, 8.716, 5.78], [6.116, 0.594, 9.98], [2.113, 6.353, 1.203], [8.693, 6.165, 8.122], [4.3, 10.813, 9.691], [5.427, 5.931, 4.987], [5.547, 6.463, 0.607], [7.369, 2.531, 6.307], [6.734, 8.438, 11.241], [13.712, 10.026, 13.926], [12.702, 9.798, 9.903], [2.952, 8.714, 12.162], [4.024, 6.957, 8.796], [9.397, 5.452, 4.097], [8.723, 12.909, 6.693], [10.18, 1.128, 2.619], [3.099, 2.196, 2.884], [9.731, 1.91, 9.171]]}}, "structure_relaxed_by_dft": {"cubic_cell_side_angstrom": 14.046, "positions_angstrom": {"Ge": [[13.825, 10.715, 3.898], [8.799, 7.183, 11.841], [8.816, 4.565, 1.632], [12.973, 5.297, 4.082], [9.908, 3.409, 6.303], [1.412, 6.67, 8.383], [1.014, 6.886, 13.13], [0.103, 7.363, 10.503], [2.344, 7.999, 4.747], [11.887, 13.414, 1.662], [3.168, 0.934, 13.555], [4.968, 6.936, 12.112], [0.517, 13.852, 5.279], [2.428, 10.548, 7.911], [12.03, 7.482, 2.417], [0.129, 2.485, 0.323], [6.905, 4.129, 8.481], [6.14, 12.356, 8.448], [4.614, 4.901, 10.598], [5.528, 0.436, 0.15], [1.738, 13.256, 0.624], [2.529, 3.228, 0.251], [3.416, 11.373, 5.862], [0.69, 12.099, 8.717], [11.041, 12.704, 13.393], [9.362, 10.886, 12.934], [10.223, 10.411, 3.98], [10.759, 3.212, 1.131], [0.662, 12.613, 11.148], [5.005, 13.985, 2.694], [12.497, 13.704, 11.551], [7.29, 10.239, 0.348], [12.95, 4.216, 1.628], [0.409, 2.533, 10.698], [1.801, 11.352, 13.041], [7.965, 5.844, 13.744], [4.441, 9.463, 4.676], [11.171, 12.863, 7.484], [1.225, 8.598, 6.862]], "Si": [[13.811, 9.193, 2.057], [9.734, 5.623, 10.253], [3.055, 12.507, 2.476], [13.29, 9.705, 6.027], [1.929, 8.412, 2.388], [11.252, 1.751, 4.862], [13.253, 2.939, 4.61], [7.407, 13.314, 11.502], [7.018, 4.09, 4.354], [14.016, 0.515, 1.646], [12.768, 11.129, 7.778], [9.326, 3.496, 11.146], [11.695, 0.418, 9.315], [1.72, 12.036, 4.338], [13.569, 3.391, 6.895], [12.895, 1.905, 12.405], [12.149, 13.687, 5.444], [10.675, 2.535, 12.826], [8.11, 11.215, 4.668], [13.523, 1.765, 8.585], [11.903, 12.111, 3.704], [1.502, 4.603, 7.088], [5.068, 5.13, 7.217], [0.745, 1.478, 3.628]], "Te": [[6.755, 2.961, 2.118], [7.377, 12.234, 2.442], [6.921, 9.104, 5.444], [2.402, 0.691, 10.987], [1.514, 0.448, 7.602], [5.682, 12.031, 12.964], [12.025, 6.117, 0.081], [8.953, 0.508, 13.313], [3.954, 10.086, 1.993], [1.941, 4.666, 11.52], [8.93, 11.667, 10.388], [3.516, 3.159, 7.475], [12.168, 5.527, 6.86], [9.915, 9.048, 1.81], [7.07, 3.629, 12.393], [12.247, 5.318, 10.194], [4.934, 13.429, 6.161], [10.739, 8.763, 12.276], [1.678, 5.356, 4.617], [11.028, 8.612, 5.741], [6.0, 0.65, 9.979], [2.47, 6.179, 1.334], [8.564, 6.194, 8.097], [4.195, 10.888, 9.756], [5.206, 5.786, 4.746], [5.719, 6.72, 0.583], [7.211, 2.441, 6.222], [6.756, 8.585, 11.071], [13.457, 10.408, 13.897], [12.964, 9.831, 9.923], [2.88, 8.52, 12.039], [4.08, 7.001, 8.661], [9.288, 5.342, 4.179], [8.654, 13.024, 6.404], [10.045, 1.081, 2.669], [3.077, 2.214, 3.002], [9.547, 1.799, 9.16]]}}, "run_times": ["melt and quench on a learned NEP in LAMMPS, and an anneal on PET-MAD-S 1.6, 6 runs (100 atoms): 1,316 to 1,914 s each on 4 vCPUs (AMD EPYC).", "r²SCAN+rVV10 relaxation in VASP, 6 runs (100 atoms): 598 to 1,452 s each on 16 vCPUs (AMD EPYC, Intel Xeon).", "r²SCAN response to a field in VASP, 3 runs (100 atoms): 1,281 to 2,701 s each on 16 vCPUs (AMD EPYC, Intel Xeon).", "r²SCAN+rVV10 force constants in VASP, 3 runs (100 atoms): 532 to 848 s each on 16 vCPUs (AMD EPYC).", "r²SCAN+rVV10 elastic constants in VASP, 6 runs (100 atoms): 660 to 1,370 s each on 16 vCPUs (AMD EPYC, Intel Xeon).", "HSE06 levels in VASP, 4 runs (100 atoms): 137 to 169 s each on 16 vCPUs (AMD EPYC).", "r²SCAN optical spectrum in VASP, 4 runs (100 atoms): 480 to 851 s each on 16 vCPUs (AMD EPYC).", "r²SCAN response to a field in VASP, with no result: 87 s on 16 vCPUs (AMD EPYC)."]}